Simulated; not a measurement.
{"formula": "LiSmO2", "space_group": "P2_1/c", "property": "electric field gradients and quadrupole couplings", "method": {"name": "r²SCAN", "program": "our DFT code", "known_error": "In our tests on 74 crystals, 83 quadrupole couplings of various elements lay typically 10% from the measured ones, and within 25% four times in five, though small ones can be far off."}, "notes": ["The gradients are for atoms at rest. Vzz is the tensor's principal value of largest size. A coupling is the size of eQVzz/h, for the isotope's tabulated quadrupole moment Q (Stone, IAEA, INDC(NDS)-0833, 2021). A site's number counts its element's sites in the structure's order.", "Any hyperfine field from the 4f moments of Sm is left out.", "The remaining notes are on the crystal's structure and ground state.", "Sm is calculated as trivalent, with its 4f electrons held in the core, so their moment and levels are left out. Its PAW file is pslibrary's, regenerated with an added f projector that was set by agreement with VASP.", "Sm's empty 4f level may really lie below the conduction band, and narrow the gap.", "The gap in r²SCAN is usually too narrow, unless a real 4f level lies inside it."], "caution": "Some of these results are doubtful; see the notes after them.", "values": {"sites": {"Li": {"Vzz_1e21_V_per_m2": 0.139, "asymmetry": 0.79, "Vzz_axis": "at 80° to its shortest bond (to O)", "isotope": "7Li", "quadrupole_coupling_size_MHz": 0.134, "highest_NQR_line_MHz": 0.074}, "Sm": {"Vzz_1e21_V_per_m2": null}, "O1": {"Vzz_1e21_V_per_m2": 1.47, "asymmetry": 0.7, "isotope": "17O", "quadrupole_coupling_size_MHz": 0.911, "highest_NQR_line_MHz": 0.253}, "O2": {"Vzz_1e21_V_per_m2": -1.57, "asymmetry": 0.32, "isotope": "17O", "quadrupole_coupling_size_MHz": 0.972, "highest_NQR_line_MHz": 0.286}}}, "structure": {"cell": {"a": 5.686, "b": 5.995, "c": 5.675, "beta": 102.68}, "sites": [["Li", "4e", 0.1629, 0.1394, 0.1775], ["Sm", "4e", 0.2985, 0.5699, 0.1959], ["O", "4e", 0.072, 0.6331, 0.7956], ["O", "4e", 0.4143, 0.2387, 0.9835]], "relaxed_in": "r²SCAN", "starting_structure": "a calculated one from the Materials Project"}, "ground_state": {"method": "r²SCAN", "program": "our DFT code", "energy_above_hull_meV_per_atom": 0, "magnetic_order_without_4f_moments": "none"}, "notes_on_the_results": {"notes": ["In 10²¹ V/m², Vzz comes out as +7.03 (asymmetry 0.94) at Sm. That isn't given as a value, since the 4f electrons are frozen as a round shell, which leaves out their own gradient.", "Where the asymmetry is near 1, Vzz's sign and axis say little.", "The remaining notes are on the crystal's structure and ground state.", "Only estimates put some other structures of this formula higher, so one may still be lower. They rest partly on a stored DFT result in VASP's r²SCAN, shifted by a fit to the scale of our DFT code's r²SCAN, and partly on a structure that a learned potential relaxed, and DFT didn't."]}, "run_times": {"this_property": ["Our DFT code, r²SCAN single point with electric field gradients (16 atoms, 224 k-points): 7 s on 16 vCPUs (AMD EPYC)."]}}